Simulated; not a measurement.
{"formula": "Nb2Co2Au", "space_group": "P4/mbm", "property": "altermagnetism and spin splitting", "method": {"name": "r²SCAN", "program": "The DFT code and BoltzTraP2 26.3.1", "known_error": "Its classing of a given order agreed with a second analysis for all 137 antiferromagnets in our tests, and r²SCAN overstated the largest splitting by 40% in the one metal that we set against photoemission (Yang et al., arXiv:2405.12575)."}, "notes": ["The remaining notes are on the crystal's structure and ground state.", "r²SCAN puts the magnetic metals Cr, Fe and Co too low in energy beside many of their compounds, so one that has been made can seem unstable, most of all where that element is among its competing phases.", "r²SCAN can give a metal moments that are too large, or that the real one lacks, and can choose the wrong order."], "values": {"is_altermagnet": true, "largest_spin_moment_within_a_sphere_μB": 1.09, "wave_type": "d", "mean_splitting_in_the_top_1_eV_of_filled_states_eV": 0.078, "mean_splitting_in_the_bottom_1_eV_of_empty_states_eV": 0.076, "largest_splitting_in_those_filled_states_eV": 0.577, "largest_spin_polarisation_of_a_current_percent": 19, "is_clearly_below_other_sorts_of_order": null, "best_other_order_less_best_altermagnet_meV_per_magnetic_atom": 11}, "structure": {"cell": {"a": 6.973, "c": 3.033}, "sites": [["Nb", "4g", 0.1679, 0.6679, 0], ["Co", "4h", 0.3693, 0.8693, 0.5], ["Au", "2b", 0, 0, 0.5]], "relaxed_in": "r²SCAN", "starting_structure": "a calculated one from the Open Quantum Materials Database"}, "ground_state": {"method": "r²SCAN", "program": "dft", "energy_above_hull_meV_per_atom": 12, "magnetic_order": "antiferromagnetic"}, "notes_on_the_results": {"notes": ["In the calculated order, spins are parallel out to 3.03 Å, and opposed in all of the Co–Co pairs at 3.86 Å and in none at 3.98 Å. The real crystal's pattern can be another.", "It is an altermagnet, of d-wave type. No translation or inversion takes one spin's atoms to the other's, but a fourfold rotation does. So the two spins' bands are split, with a sign that changes across two surfaces through Γ. Of the orders that were searched, the best that isn't an altermagnet lies 18 meV per Co higher. That compares the best order of each sort on the structure and k-points of the search's rougher runs, and so leaves out what each gains by relaxing. An order that alternates from cell to cell is no altermagnet. For each of the 5 distinct ways to double the cell, the one that is most like this order was also run, with no atom moved from this order's own relaxed structure. The lowest of those, which alternates across the (100) planes, lies 11 meV per Co higher. The energy that is given for the best other order counts the lowest of the doubled cells too.", "The splittings leave out spin–orbit coupling, and are between each band and the same band of the other spin at its k-point. A mean splitting is over a mesh of 1,009 k-points that is skewed to keep off the planes where symmetry allows no splitting. The largest splitting found in the top 1 eV of the filled states is 0.58 eV, between −0.58 and 0.00 eV from the Fermi level, at a point near k = (0.21, 0.21, 0.32). Bands are paired in order of energy, which understates a splitting where they cross. By BoltzTraP2, at 300 K and with one relaxation time for both spins, a current is polarised by up to 19%, one way along [1 1 0] and the other way along [1 −1 0]. Here k is in the reciprocal axes of the conventional cell."]}, "run_times": {"this_property": ["r²SCAN single point with band energies (10 atoms, 550 k-points, bands at 504 k-points, spin-polarised): 39 s on 16 vCPUs (AMD EPYC).", "BoltzTraP2, band interpolation and Boltzmann transport for one spin (10 atoms, 7 bands, 240 irreducible k-points): 3 s on 16 vCPUs (AMD EPYC).", "r²SCAN single point (10 atoms, 320 k-points, spin-polarised): 32 s on 4 vCPUs (AMD EPYC).", "r²SCAN single point, 5 runs (20 atoms, 160 k-points, spin-polarised): 30 to 46 s each on 16 vCPUs (AMD EPYC), summing to 3.2 min.", "Together these used 65 vCPU-minutes."]}}